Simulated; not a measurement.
{"material": "amorphous MgO on GaAs", "family": "amorphous insulators on silicon, germanium and other cubic channels", "design": {"channel": "GaAs", "host": "Mg", "guest": null, "share": 0.4, "nitrogen": 0}, "what": "one periodic stack of amorphous MgO and GaAs(001), with two interfaces", "formula": "Ga48Mg83As40O95", "method": "A stack is periodic, with two abrupt interfaces on GaAs(001), and has no native oxide, interlayer, hydrogen or fixed charge. Both of the channel's faces end in Ga. The insulator has just enough extra anions to take the electrons of the faces' cut bonds. The insulator was melted and quenched between the faces by the learned potential PET-MAD, with every mass set to 25 u, under restraints that keep the channel whole, its back bonds free of anions, the anions apart and the film unpolarised. Then r²SCAN relaxed it for up to about eight steps at one k-point, with the channel's inner planes held, and lined up the two sides by the potentials at their atoms. The insulator's edges are medians over 6 cells of the glass alone, which PET-MAD quenched and r²SCAN relaxed. They are from PBE0 with 1/ε∞ of exact exchange, in one snapshot of PET-MAD's zero-point and 300 K vibrations. The channel's edges are HSE06's at r²SCAN's lattice, with the valence edge raised as spin–orbit coupling raises r²SCAN's. The code is our DFT code, but for the channel's lattice and spin–orbit shift and the glass's ε∞, which are VASP's.", "check_against_measurements": {"summary": "This method failed its check, against internal photoemission from one group on 12 channels and photoemission from seven groups on silicon. Between channels, a change in the insulator's conduction edge over the channel's valence edge was 0.68 eV off (root mean square), where 0.5 was allowed and predicting no change gives 0.70. A change of insulator was 0.69 eV off for electrons, against 0.64, and 0.87 for holes, against 0.92. Without silica, both were about twice as far off as predicting no change. Against internal photoemission, the conduction edges of insulators other than silica lay 0.5 eV too low on silicon, on average, and 0.5 eV too high on germanium. Barriers for holes were 0.7 eV too high on average, and Al₂O₃'s and HfO₂'s on silicon 0.9 to 2.3 eV too high. Nine of the alloy channels weren't compared, SiGe among them. The channel's gap, which the barrier for electrons subtracts, is unchecked, as are the density, the permittivity and the bonds.", "properties": {}}, "caveats": ["The potential feels no long-range field, and it sets where the ions near the interface end up, and so the interface's dipole. Melting eight pairs again in r²SCAN moved their mean barriers by up to 0.7 eV, and the standard errors leave that out.", "A stack has a gap if r²SCAN gives it over 0.3 eV at its one k-point. The others are averaged in, and the mean is unsound if they are the majority.", "By our own rule, a cell is partly crystallised if its cations' strongest Bragg peak is over half a perfect crystal's. Glassy ones have 0.15 to 0.4 of it, and some lie between.", "The hybrid's gaps of these glasses can miss those of real films by about 2 eV either way. Silica's is 9.9 eV against a measured 8.9 (Afanas'ev and Stesmans, 2000)."], "this_stack": {"electron_barrier_ev": 1.905, "hole_barrier_ev": 2.524, "r2scan_gap_at_one_k_point_ev": 1.823}, "mean_of_all_stacks": {"electron_barrier_ev": 1.651, "hole_barrier_ev": 2.778, "percent_with_a_gap": 100.0}, "partly_crystallised": false, "strongest_bragg_peak_of_the_cations": 0.215, "mean_atom_of_the_channel_faces": {"bonds_to_insulator_anions": 2.0, "bonds_to_insulator_cations": 0.125, "bonds_along_the_face": 0.0, "share_with_under_four_bonds": 0.0}, "largest_force_left_ev_angstrom": 0.019, "quench_ps": 14.4, "structure_from_learned_potential": {"lattice_angstrom": [[11.336, 0.0, 0.0], [0.0, 11.336, 0.0], [0.0, 0.0, 32.479]], "sites_fractional": [["Ga", 0.0092, 0.0071, 0.4404], ["Ga", 0.2126, 0.2278, 0.4404], ["Ga", 0.0309, 0.5148, 0.436], ["Ga", 0.2321, 0.7252, 0.4344], ["Ga", 0.5062, 0.0095, 0.4307], ["Ga", 0.742, 0.2073, 0.4396], ["Ga", 0.5118, 0.5304, 0.4254], ["Ga", 0.7264, 0.7073, 0.4466], ["As", 0.1205, 0.3665, 0.3918], ["As", 0.3658, 0.1325, 0.3935], ["As", 0.1183, 0.8699, 0.395], ["As", 0.3702, 0.6344, 0.386], ["As", 0.6392, 0.3762, 0.3946], ["As", 0.8804, 0.118, 0.3932], ["As", 0.6332, 0.8658, 0.3971], ["As", 0.8754, 0.6234, 0.3971], ["Ga", 0.9962, 0.2486, 0.3479], ["Ga", 0.2456, 0.9981, 0.35], ["Ga", 0.9938, 0.7488, 0.3498], ["Ga", 0.2481, 0.4948, 0.3479], ["Ga", 0.503, 0.2562, 0.3498], ["Ga", 0.7491, 0.9944, 0.3502], ["Ga", 0.5062, 0.757, 0.348], ["Ga", 0.7559, 0.5017, 0.3494], ["As", 0.125, 0.125, 0.3054], ["As", 0.375, 0.375, 0.3054], ["As", 0.125, 0.625, 0.3054], ["As", 0.375, 0.875, 0.3054], ["As", 0.625, 0.125, 0.3054], ["As", 0.875, 0.375, 0.3054], ["As", 0.625, 0.625, 0.3054], ["As", 0.875, 0.875, 0.3054], ["Ga", 0.0, 0.0, 0.2618], ["Ga", 0.25, 0.25, 0.2618], ["Ga", 0.0, 0.5, 0.2618], ["Ga", 0.25, 0.75, 0.2618], ["Ga", 0.5, 0.0, 0.2618], ["Ga", 0.75, 0.25, 0.2618], ["Ga", 0.5, 0.5, 0.2618], ["Ga", 0.75, 0.75, 0.2618], ["As", 0.125, 0.375, 0.2181], ["As", 0.375, 0.125, 0.2181], ["As", 0.125, 0.875, 0.2181], ["As", 0.375, 0.625, 0.2181], ["As", 0.625, 0.375, 0.2181], ["As", 0.875, 0.125, 0.2181], ["As", 0.625, 0.875, 0.2181], ["As", 0.875, 0.625, 0.2181], ["Ga", 0.0, 0.25, 0.1745], ["Ga", 0.25, 0.0, 0.1745], ["Ga", 0.0, 0.75, 0.1745], ["Ga", 0.25, 0.5, 0.1745], ["Ga", 0.5, 0.25, 0.1745], ["Ga", 0.75, 0.0, 0.1745], ["Ga", 0.5, 0.75, 0.1745], ["Ga", 0.75, 0.5, 0.1745], ["As", 0.125, 0.125, 0.1309], ["As", 0.375, 0.375, 0.1309], ["As", 0.125, 0.625, 0.1309], ["As", 0.375, 0.875, 0.1309], ["As", 0.625, 0.125, 0.1309], ["As", 0.875, 0.375, 0.1309], ["As", 0.625, 0.625, 0.1309], ["As", 0.875, 0.875, 0.1309], ["Ga", 0.0064, 0.9967, 0.0873], ["Ga", 0.2541, 0.2467, 0.0863], ["Ga", 0.0019, 0.5015, 0.0886], ["Ga", 0.2464, 0.7511, 0.0854], ["Ga", 0.5018, 0.0028, 0.0874], ["Ga", 0.7487, 0.2505, 0.0875], ["Ga", 0.4942, 0.5078, 0.0872], ["Ga", 0.7489, 0.7526, 0.0867], ["As", 0.1269, 0.3792, 0.0441], ["As", 0.3881, 0.1303, 0.0425], ["As", 0.1286, 0.879, 0.0393], ["As", 0.3741, 0.6341, 0.0391], ["As", 0.6258, 0.3868, 0.0464], ["As", 0.8815, 0.1237, 0.0449], ["As", 0.6324, 0.8879, 0.0424], ["As", 0.8863, 0.6327, 0.0451], ["Ga", 0.9776, 0.2764, 0.0046], ["Ga", 0.2717, 0.9991, 0.9988], ["Ga", 0.9887, 0.7661, 0.9956], ["Ga", 0.2699, 0.4778, 0.9994], ["Ga", 0.5038, 0.274, 0.9998], ["Ga", 0.7854, 0.9889, 0.9969], ["Ga", 0.4818, 0.7931, 0.0004], ["Ga", 0.765, 0.5007, 0.0056], ["Mg", 0.5252, 0.4317, 0.6035], ["O", 0.9086, 0.4616, 0.813], ["O", 0.4085, 0.5912, 0.8104], ["O", 0.3761, 0.3573, 0.5851], ["Mg", 0.5541, 0.2363, 0.8878], ["O", 0.8036, 0.4604, 0.652], ["O", 0.2364, 0.3171, 0.4874], ["O", 0.7951, 0.7081, 0.4967], ["Mg", 0.7353, 0.9994, 0.8968], ["O", 0.7094, 0.7906, 0.803], ["Mg", 0.1301, 0.3607, 0.9206], ["O", 0.3817, 0.0889, 0.5707], ["Mg", 0.7419, 0.279, 0.6423], ["O", 0.9372, 0.1294, 0.7308], ["O", 0.0581, 0.7426, 0.5318], ["O", 0.0227, 0.946, 0.7963], ["Mg", 0.2785, 0.2704, 0.7583], ["Mg", 0.4884, 0.2746, 0.46], ["Mg", 0.0229, 0.2044, 0.6858], ["O", 0.1701, 0.5867, 0.4559], ["O", 0.9434, 0.1145, 0.5644], ["Mg", 0.7016, 0.6458, 0.7714], ["Mg", 0.2088, 0.4494, 0.6903], ["Mg", 0.2605, 0.9579, 0.494], ["O", 0.4539, 0.2549, 0.7483], ["O", 0.774, 0.0751, 0.9492], ["O", 0.3972, 0.616, 0.5238], ["Mg", 0.4815, 0.5825, 0.7554], ["Mg", 0.911, 0.4716, 0.6036], ["O", 0.2665, 0.7172, 0.8917], ["Mg", 0.647, 0.2546, 0.5388], ["Mg", 0.7269, 0.7413, 0.9495], ["Mg", 0.2178, 0.0778, 0.5951], ["Mg", 0.5929, 0.3126, 0.7797], ["Mg", 0.5513, 0.0687, 0.6686], ["O", 0.7317, 0.2064, 0.7802], ["Mg", 0.1096, 0.7022, 0.7215], ["O", 0.7455, 0.7446, 0.6524], ["Mg", 0.2766, 0.7042, 0.6391], ["Mg", 0.6137, 0.8786, 0.7569], ["Mg", 0.2984, 0.1448, 0.9154], ["O", 0.9577, 0.7456, 0.85], ["Mg", 0.9021, 0.2562, 0.7695], ["O", 0.0733, 0.5408, 0.7084], ["Mg", 0.8409, 0.3807, 0.5082], ["Mg", 0.7604, 0.1143, 0.7255], ["Mg", 0.9637, 0.4466, 0.6794], ["Mg", 0.0472, 0.3746, 0.8363], ["O", 0.7722, 0.9345, 0.7326], ["O", 0.6201, 0.2869, 0.5985], ["Mg", 0.0902, 0.7824, 0.8127], ["O", 0.8943, 0.2006, 0.642], ["O", 0.4551, 0.7176, 0.6443], ["Mg", 0.5336, 0.5155, 0.5113], ["O", 0.5781, 0.6447, 0.4626], ["O", 0.5059, 0.843, 0.5526], ["O", 0.2012, 0.0914, 0.9606], ["Mg", 0.0925, 0.3622, 0.5239], ["Mg", 0.3947, 0.409, 0.9255], ["O", 0.1712, 0.5101, 0.5425], ["Mg", 0.2217, 0.4379, 0.5986], ["O", 0.5832, 0.0659, 0.8767], ["Mg", 0.4334, 0.0766, 0.7529], ["O", 0.896, 0.3794, 0.7285], ["Mg", 0.0038, 0.5812, 0.5339], ["Mg", 0.6539, 0.7547, 0.8579], ["Mg", 0.5426, 0.5032, 0.8393], ["O", 0.5503, 0.7558, 0.95], ["O", 0.6557, 0.1997, 0.6882], ["O", 0.3872, 0.905, 0.9737], ["O", 0.2754, 0.7596, 0.5834], ["O", 0.5581, 0.4622, 0.6653], ["O", 0.2881, 0.9661, 0.6409], ["O", 0.9998, 0.8362, 0.709], ["O", 0.2317, 0.4888, 0.9424], ["O", 0.6555, 0.0747, 0.5448], ["O", 0.1555, 0.2297, 0.5605], ["O", 0.1865, 0.2764, 0.7062], ["O", 0.9414, 0.3763, 0.5564], ["Mg", 0.2035, 0.9965, 0.7843], ["Mg", 0.8667, 0.7768, 0.6073], ["O", 0.8423, 0.3642, 0.9868], ["O", 0.8322, 0.6217, 0.7348], ["Mg", 0.1182, 0.9078, 0.6664], ["O", 0.0261, 0.4818, 0.8924], ["O", 0.6875, 0.4443, 0.5201], ["O", 0.7622, 0.8274, 0.899], ["O", 0.01, 0.8734, 0.6197], ["O", 0.0454, 0.9735, 0.8914], ["Mg", 0.4733, 0.9148, 0.917], ["Mg", 0.9016, 0.4256, 0.9316], ["O", 0.5391, 0.003, 0.793], ["Mg", 0.4352, 0.677, 0.9109], ["O", 0.3819, 0.3692, 0.9834], ["O", 0.0317, 0.7224, 0.9436], ["Mg", 0.9462, 0.9655, 0.7421], ["Mg", 0.7344, 0.6045, 0.5435], ["Mg", 0.2291, 0.6823, 0.5311], ["Mg", 0.9779, 0.068, 0.8408], ["O", 0.939, 0.9783, 0.49], ["Mg", 0.8183, 0.0584, 0.5296], ["O", 0.3097, 0.1253, 0.8052], ["Mg", 0.1219, 0.843, 0.5752], ["O", 0.2847, 0.5324, 0.6434], ["O", 0.815, 0.0155, 0.8442], ["Mg", 0.7494, 0.2454, 0.9497], ["Mg", 0.9476, 0.0408, 0.6178], ["Mg", 0.0657, 0.0897, 0.5253], ["O", 0.4903, 0.7981, 0.8696], ["O", 0.5078, 0.9505, 0.7102], ["O", 0.3861, 0.273, 0.8897], ["Mg", 0.3235, 0.252, 0.5397], ["O", 0.1567, 0.224, 0.8858], ["O", 0.5951, 0.1413, 0.4453], ["Mg", 0.792, 0.3325, 0.84], ["Mg", 0.9436, 0.8297, 0.9049], ["Mg", 0.2106, 0.893, 0.8836], ["O", 0.5956, 0.5819, 0.5824], ["O", 0.7884, 0.2243, 0.493], ["O", 0.4985, 0.5207, 0.9003], ["Mg", 0.4557, 0.6915, 0.5801], ["Mg", 0.4312, 0.0164, 0.8396], ["O", 0.4835, 0.2352, 0.516], ["O", 0.5783, 0.2649, 0.9493], ["O", 0.4417, 0.4389, 0.4657], ["Mg", 0.2886, 0.4883, 0.4912], ["O", 0.9777, 0.4621, 0.4854], ["Mg", 0.276, 0.2553, 0.8431], ["Mg", 0.4627, 0.2097, 0.603], ["Mg", 0.9679, 0.5289, 0.7589], ["O", 0.5692, 0.9497, 0.6274], ["O", 0.4344, 0.9654, 0.4796], ["Mg", 0.4257, 0.5683, 0.6757], ["O", 0.272, 0.0259, 0.7291], ["Mg", 0.6685, 0.491, 0.9077], ["O", 0.8765, 0.6193, 0.5774], ["O", 0.0074, 0.2691, 0.9487], ["O", 0.813, 0.8863, 0.564], ["O", 0.244, 0.8638, 0.8219], ["O", 0.2814, 0.7904, 0.4829], ["Mg", 0.4091, 0.9243, 0.5993], ["Mg", 0.2613, 0.1315, 0.6784], ["Mg", 0.6818, 0.5856, 0.6381], ["O", 0.2066, 0.3728, 0.8051], ["Mg", 0.3552, 0.7389, 0.8368], ["O", 0.9497, 0.2343, 0.8276], ["Mg", 0.0655, 0.1169, 0.9255], ["O", 0.7034, 0.5845, 0.8568], ["Mg", 0.6743, 0.0796, 0.8183], ["Mg", 0.005, 0.2548, 0.5958], ["O", 0.118, 0.6429, 0.7805], ["Mg", 0.8341, 0.7755, 0.7048], ["O", 0.2274, 0.7787, 0.689], ["Mg", 0.9091, 0.8231, 0.518], ["O", 0.0592, 0.4024, 0.6303], ["Mg", 0.6499, 0.9251, 0.5754], ["O", 0.8522, 0.8481, 0.9776], ["Mg", 0.5088, 0.3029, 0.6925], ["Mg", 0.1388, 0.6177, 0.914], ["O", 0.5746, 0.7149, 0.7324], ["Mg", 0.8845, 0.5886, 0.8514], ["O", 0.6249, 0.4817, 0.764], ["O", 0.7595, 0.5666, 0.9525], ["Mg", 0.7488, 0.4688, 0.7167], ["O", 0.1421, 0.0919, 0.4653], ["O", 0.3442, 0.5132, 0.7281], ["O", 0.7753, 0.3502, 0.9012], ["O", 0.3435, 0.9988, 0.8911], ["Mg", 0.8543, 0.8631, 0.8205], ["Mg", 0.3468, 0.8994, 0.6947], ["O", 0.1054, 0.0962, 0.6461], ["Mg", 0.2543, 0.5316, 0.7827], ["Mg", 0.5829, 0.8157, 0.6697], ["Mg", 0.4531, 0.7798, 0.4985], ["Mg", 0.4977, 0.0616, 0.5252], ["O", 0.1775, 0.979, 0.5458], ["O", 0.6046, 0.336, 0.84], ["O", 0.4207, 0.1849, 0.6601]]}, "structure_after_r2scan": {"lattice_angstrom": [[11.336, 0.0, 0.0], [0.0, 11.336, 0.0], [0.0, 0.0, 32.479]], "sites_fractional": [["Ga", 0.0079, 0.0037, 0.4397], ["Ga", 0.2113, 0.2233, 0.4399], ["Ga", 0.0294, 0.511, 0.4356], ["Ga", 0.231, 0.7211, 0.4342], ["Ga", 0.5043, 0.0076, 0.4303], ["Ga", 0.7397, 0.2061, 0.4392], ["Ga", 0.5119, 0.5272, 0.4263], ["Ga", 0.7243, 0.7039, 0.4466], ["As", 0.1205, 0.364, 0.3915], ["As", 0.3639, 0.1292, 0.3925], ["As", 0.1178, 0.8669, 0.3948], ["As", 0.3712, 0.6318, 0.3863], ["As", 0.64, 0.3764, 0.3944], ["As", 0.88, 0.117, 0.393], ["As", 0.6327, 0.8644, 0.3972], ["As", 0.8753, 0.622, 0.3969], ["Ga", 0.9954, 0.2471, 0.3479], ["Ga", 0.2436, 0.9954, 0.3498], ["Ga", 0.9929, 0.7473, 0.3498], ["Ga", 0.2475, 0.4936, 0.3484], ["Ga", 0.5022, 0.2551, 0.3505], ["Ga", 0.7484, 0.9937, 0.3504], ["Ga", 0.5054, 0.756, 0.3483], ["Ga", 0.7563, 0.5018, 0.3492], ["As", 0.125, 0.125, 0.3054], ["As", 0.375, 0.375, 0.3054], ["As", 0.125, 0.625, 0.3054], ["As", 0.375, 0.875, 0.3054], ["As", 0.625, 0.125, 0.3054], ["As", 0.875, 0.375, 0.3054], ["As", 0.625, 0.625, 0.3054], ["As", 0.875, 0.875, 0.3054], ["Ga", 0.0, 0.0, 0.2618], ["Ga", 0.25, 0.25, 0.2618], ["Ga", 0.0, 0.5, 0.2618], ["Ga", 0.25, 0.75, 0.2618], ["Ga", 0.5, 0.0, 0.2618], ["Ga", 0.75, 0.25, 0.2618], ["Ga", 0.5, 0.5, 0.2618], ["Ga", 0.75, 0.75, 0.2618], ["As", 0.125, 0.375, 0.2181], ["As", 0.375, 0.125, 0.2181], ["As", 0.125, 0.875, 0.2181], ["As", 0.375, 0.625, 0.2181], ["As", 0.625, 0.375, 0.2181], ["As", 0.875, 0.125, 0.2181], ["As", 0.625, 0.875, 0.2181], ["As", 0.875, 0.625, 0.2181], ["Ga", 0.0, 0.25, 0.1745], ["Ga", 0.25, 0.0, 0.1745], ["Ga", 0.0, 0.75, 0.1745], ["Ga", 0.25, 0.5, 0.1745], ["Ga", 0.5, 0.25, 0.1745], ["Ga", 0.75, 0.0, 0.1745], ["Ga", 0.5, 0.75, 0.1745], ["Ga", 0.75, 0.5, 0.1745], ["As", 0.125, 0.125, 0.1309], ["As", 0.375, 0.375, 0.1309], ["As", 0.125, 0.625, 0.1309], ["As", 0.375, 0.875, 0.1309], ["As", 0.625, 0.125, 0.1309], ["As", 0.875, 0.375, 0.1309], ["As", 0.625, 0.625, 0.1309], ["As", 0.875, 0.875, 0.1309], ["Ga", 0.0052, 0.9965, 0.0871], ["Ga", 0.2526, 0.2477, 0.0864], ["Ga", 0.0012, 0.5015, 0.0885], ["Ga", 0.2451, 0.7514, 0.0855], ["Ga", 0.501, 0.0022, 0.0876], ["Ga", 0.7493, 0.2498, 0.0876], ["Ga", 0.4941, 0.5068, 0.0872], ["Ga", 0.7492, 0.7517, 0.0865], ["As", 0.123, 0.3774, 0.0441], ["As", 0.3836, 0.1273, 0.043], ["As", 0.124, 0.8761, 0.0394], ["As", 0.3709, 0.631, 0.04], ["As", 0.6251, 0.3834, 0.0468], ["As", 0.8781, 0.1213, 0.0446], ["As", 0.6286, 0.8848, 0.0428], ["As", 0.8841, 0.6295, 0.0448], ["Ga", 0.9746, 0.2732, 0.0044], ["Ga", 0.2656, 0.9966, 0.9994], ["Ga", 0.9829, 0.7633, 0.995], ["Ga", 0.2662, 0.4766, 0.9999], ["Ga", 0.4994, 0.2703, 0.0013], ["Ga", 0.7787, 0.9863, 0.9971], ["Ga", 0.4756, 0.7889, 0.0018], ["Ga", 0.7631, 0.4963, 0.0052], ["Mg", 0.5205, 0.4241, 0.6035], ["O", 0.9059, 0.457, 0.8134], ["O", 0.4041, 0.5841, 0.8106], ["O", 0.3724, 0.3506, 0.584], ["Mg", 0.5498, 0.2339, 0.8864], ["O", 0.7991, 0.453, 0.6516], ["O", 0.2353, 0.3119, 0.4867], ["O", 0.7957, 0.6995, 0.4959], ["Mg", 0.7279, 0.995, 0.8964], ["O", 0.7033, 0.7819, 0.8029], ["Mg", 0.1357, 0.3557, 0.9203], ["O", 0.3781, 0.082, 0.5703], ["Mg", 0.7372, 0.2713, 0.6422], ["O", 0.9324, 0.1224, 0.7298], ["O", 0.0559, 0.7349, 0.5311], ["O", 0.0184, 0.9398, 0.7955], ["Mg", 0.2749, 0.2652, 0.7574], ["Mg", 0.4858, 0.2703, 0.4602], ["Mg", 0.018, 0.1967, 0.6847], ["O", 0.169, 0.582, 0.4548], ["O", 0.9406, 0.1051, 0.5638], ["Mg", 0.696, 0.6401, 0.77], ["Mg", 0.204, 0.442, 0.6896], ["Mg", 0.2585, 0.9528, 0.4933], ["O", 0.4502, 0.2476, 0.7482], ["O", 0.7625, 0.0726, 0.9496], ["O", 0.3939, 0.6099, 0.523], ["Mg", 0.4767, 0.5739, 0.7553], ["Mg", 0.9065, 0.462, 0.6029], ["O", 0.2626, 0.7126, 0.893], ["Mg", 0.6451, 0.2454, 0.5386], ["Mg", 0.7186, 0.7392, 0.9511], ["Mg", 0.2142, 0.0707, 0.5944], ["Mg", 0.5887, 0.3066, 0.7792], ["Mg", 0.5458, 0.0605, 0.6683], ["O", 0.727, 0.1991, 0.7795], ["Mg", 0.1061, 0.6953, 0.7208], ["O", 0.7417, 0.7369, 0.6518], ["Mg", 0.2745, 0.697, 0.6384], ["Mg", 0.6079, 0.8706, 0.7568], ["Mg", 0.2957, 0.1368, 0.9148], ["O", 0.9507, 0.7424, 0.849], ["Mg", 0.8976, 0.2481, 0.7688], ["O", 0.0695, 0.5341, 0.7078], ["Mg", 0.8392, 0.3733, 0.5071], ["Mg", 0.7555, 0.1061, 0.7253], ["Mg", 0.9595, 0.44, 0.6791], ["Mg", 0.0433, 0.3674, 0.8363], ["O", 0.7692, 0.926, 0.7332], ["O", 0.6161, 0.2802, 0.5979], ["Mg", 0.0851, 0.7762, 0.8121], ["O", 0.8891, 0.1931, 0.6409], ["O", 0.4534, 0.707, 0.643], ["Mg", 0.5301, 0.5078, 0.5129], ["O", 0.5757, 0.6436, 0.4624], ["O", 0.5028, 0.837, 0.5516], ["O", 0.1978, 0.0878, 0.9605], ["Mg", 0.0905, 0.355, 0.5232], ["Mg", 0.402, 0.3974, 0.9284], ["O", 0.1686, 0.503, 0.5417], ["Mg", 0.2176, 0.4308, 0.598], ["O", 0.5807, 0.0669, 0.8747], ["Mg", 0.4299, 0.0696, 0.7532], ["O", 0.892, 0.3734, 0.7286], ["Mg", 0.0018, 0.5737, 0.5336], ["Mg", 0.651, 0.7485, 0.8583], ["Mg", 0.5389, 0.4981, 0.8401], ["O", 0.5408, 0.7508, 0.9513], ["O", 0.6512, 0.191, 0.6877], ["O", 0.3812, 0.9011, 0.9759], ["O", 0.2732, 0.7545, 0.5829], ["O", 0.5537, 0.454, 0.6647], ["O", 0.2849, 0.9594, 0.6408], ["O", 0.9965, 0.8291, 0.708], ["O", 0.2324, 0.4861, 0.9432], ["O", 0.6532, 0.0662, 0.544], ["O", 0.1523, 0.2223, 0.5595], ["O", 0.1818, 0.2691, 0.7056], ["O", 0.9389, 0.3686, 0.5555], ["Mg", 0.2009, 0.9897, 0.7847], ["Mg", 0.8635, 0.7684, 0.6067], ["O", 0.8394, 0.3595, 0.9861], ["O", 0.8285, 0.6158, 0.7345], ["Mg", 0.1144, 0.8994, 0.6655], ["O", 0.0279, 0.4736, 0.8925], ["O", 0.6858, 0.4376, 0.5182], ["O", 0.7545, 0.8235, 0.9006], ["O", 0.0066, 0.8652, 0.6189], ["O", 0.0407, 0.969, 0.8913], ["Mg", 0.4622, 0.899, 0.9187], ["Mg", 0.9052, 0.4085, 0.93], ["O", 0.5353, 0.9947, 0.7929], ["Mg", 0.4293, 0.6653, 0.9117], ["O", 0.378, 0.3669, 0.9868], ["O", 0.0251, 0.7196, 0.943], ["Mg", 0.9442, 0.9589, 0.741], ["Mg", 0.733, 0.5965, 0.5424], ["Mg", 0.227, 0.676, 0.5308], ["Mg", 0.9721, 0.0613, 0.8402], ["O", 0.9361, 0.9709, 0.4886], ["Mg", 0.8159, 0.0498, 0.5288], ["O", 0.3076, 0.118, 0.8057], ["Mg", 0.1188, 0.8365, 0.5743], ["O", 0.2804, 0.525, 0.6427], ["O", 0.8101, 0.0063, 0.8439], ["Mg", 0.7382, 0.2429, 0.9504], ["Mg", 0.9424, 0.0325, 0.6173], ["Mg", 0.0631, 0.0843, 0.5248], ["O", 0.4866, 0.7871, 0.8706], ["O", 0.5035, 0.9431, 0.71], ["O", 0.3813, 0.2681, 0.8902], ["Mg", 0.3205, 0.2439, 0.5391], ["O", 0.1537, 0.2177, 0.8852], ["O", 0.5928, 0.1404, 0.4431], ["Mg", 0.7873, 0.3293, 0.8392], ["Mg", 0.9362, 0.8261, 0.9035], ["Mg", 0.2051, 0.8871, 0.8833], ["O", 0.5921, 0.5727, 0.5806], ["O", 0.7877, 0.216, 0.4926], ["O", 0.4969, 0.5122, 0.9013], ["Mg", 0.453, 0.6848, 0.5791], ["Mg", 0.4306, 0.0123, 0.8403], ["O", 0.4812, 0.227, 0.5155], ["O", 0.5679, 0.2692, 0.9491], ["O", 0.4407, 0.4342, 0.4655], ["Mg", 0.2864, 0.4829, 0.4907], ["O", 0.9759, 0.4555, 0.4844], ["Mg", 0.2729, 0.2498, 0.8426], ["Mg", 0.4585, 0.2028, 0.6028], ["Mg", 0.9643, 0.5222, 0.7587], ["O", 0.5651, 0.9416, 0.627], ["O", 0.4321, 0.9614, 0.4785], ["Mg", 0.4213, 0.5596, 0.6753], ["O", 0.2682, 0.0192, 0.7293], ["Mg", 0.6674, 0.4872, 0.9085], ["O", 0.8734, 0.6107, 0.577], ["O", 0.0109, 0.2668, 0.9491], ["O", 0.8098, 0.8768, 0.5631], ["O", 0.2388, 0.8562, 0.8221], ["O", 0.2792, 0.7856, 0.4826], ["Mg", 0.4046, 0.9172, 0.5988], ["Mg", 0.2568, 0.1236, 0.678], ["Mg", 0.6774, 0.5782, 0.6374], ["O", 0.2022, 0.3662, 0.8045], ["Mg", 0.3508, 0.7319, 0.8374], ["O", 0.9438, 0.228, 0.8274], ["Mg", 0.0628, 0.1132, 0.9247], ["O", 0.7008, 0.5785, 0.8577], ["Mg", 0.6706, 0.0731, 0.8177], ["Mg", 0.0017, 0.2461, 0.5949], ["O", 0.1138, 0.6368, 0.7801], ["Mg", 0.8309, 0.7684, 0.7042], ["O", 0.2248, 0.7709, 0.6884], ["Mg", 0.9077, 0.8161, 0.5173], ["O", 0.0543, 0.3943, 0.6299], ["Mg", 0.6471, 0.9173, 0.5752], ["O", 0.8456, 0.8452, 0.9794], ["Mg", 0.5048, 0.2948, 0.6923], ["Mg", 0.1351, 0.6128, 0.9148], ["O", 0.5682, 0.7073, 0.7317], ["Mg", 0.879, 0.5855, 0.8506], ["O", 0.6213, 0.475, 0.7632], ["O", 0.7491, 0.5662, 0.954], ["Mg", 0.7458, 0.4627, 0.7165], ["O", 0.1399, 0.0879, 0.4646], ["O", 0.3395, 0.5045, 0.7279], ["O", 0.7713, 0.3435, 0.9013], ["O", 0.3408, 0.99, 0.8914], ["Mg", 0.8491, 0.858, 0.8173], ["Mg", 0.3421, 0.8933, 0.6948], ["O", 0.1009, 0.0895, 0.6449], ["Mg", 0.2494, 0.525, 0.7822], ["Mg", 0.578, 0.8068, 0.6694], ["Mg", 0.4517, 0.7726, 0.4975], ["Mg", 0.4947, 0.0529, 0.5253], ["O", 0.1742, 0.9723, 0.5448], ["O", 0.6005, 0.3326, 0.8392], ["O", 0.4164, 0.1781, 0.6599]]}, "definitions": "The barrier for holes is the channel's valence edge less the insulator's, and that for electrons is the insulator's conduction edge less the channel's. By our own rule, the glass's valence edge passes over one filled level for every 20 anions, which in oxides usually puts it 0.2 to 0.7 eV under the highest, and with nitrogen can put it further. Its conduction edge passes over up to as many empty levels that are spread over fewer than ten atoms.", "run_times": ["r²SCAN and HSE06 on the channel's crystal in our DFT code (8 atoms): 46 s on 16 vCPUs (Intel Xeon).", "melt, quench and vibrations of the glass with PET-MAD, 6 runs (132 atoms): 2,167 to 2,276 s each on 4 vCPUs (AMD EPYC).", "r²SCAN relaxation of the glass in our DFT code, 6 runs (132 atoms): 111 to 925 s each on 16 vCPUs (AMD EPYC, Intel Xeon).", "levels of the glass in our DFT code, once with HSE06 and twice with dielectric-dependent PBE0, 6 runs (132 atoms): 323 to 548 s each on 16 vCPUs (AMD EPYC).", "melt and quench of the insulator on the channel with PET-MAD, 10 runs (266 atoms): 1,329 to 1,703 s each on 16 vCPUs (AMD EPYC).", "r²SCAN relaxation of the stack in our DFT code, 10 runs (266 atoms): 196 to 544 s each on 16 vCPUs (AMD EPYC, Intel Xeon)."]}